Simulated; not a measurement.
{"formula": "Fe5RhAl6", "space_group": "Cmmm", "property": "electric field gradients and quadrupole couplings", "method": {"name": "r²SCAN", "program": "dft", "known_error": "In our tests on 74 crystals, none a known magnet or with a U, 83 quadrupole couplings lay typically 10% from the measured ones, but small ones can be far off, and in four salts with nearly degenerate d orbitals Fe's Mössbauer splittings were mostly 1.6 to 3 times too large."}, "notes": ["The gradients are for atoms at rest. Vzz is the tensor's principal value of largest size. A coupling is the size of eQVzz/h, for the isotope's tabulated quadrupole moment Q (Stone, IAEA, INDC(NDS)-0833, 2021). A site's number counts its element's sites in the structure's order.", "The gradients are those of the magnetic state, whose order, uneven filling of the orbitals or slight distortion can give a site a gradient or an asymmetry that the structure's symmetry forbids. Where it makes a site's atoms differ, the largest is given. An NQR line leaves out the hyperfine field of that order, which would split it.", "The remaining notes are on the crystal's structure and ground state.", "r²SCAN puts the magnetic metals Cr, Fe and Co too low in energy beside many of their compounds, so one that has been made can seem unstable, most of all where that element is among its competing phases.", "r²SCAN can give a metal moments that are too large, or that the real one lacks, and can choose the wrong order."], "caution": "Some of these results are doubtful; see the notes after them.", "values": {"sites": {"Fe1": {"Vzz_1e21_V_per_m2": 0.74, "asymmetry": 0.81}, "Fe2": {"Vzz_1e21_V_per_m2": -3.47, "asymmetry": 0.0}, "Fe3": {"Vzz_1e21_V_per_m2": -3.31, "asymmetry": 0.17}, "Rh": {"Vzz_1e21_V_per_m2": 9.28, "asymmetry": 0.32}, "Al1": {"Vzz_1e21_V_per_m2": -0.86, "asymmetry": 0.24, "Vzz_axis": "along c", "isotope": "27Al", "quadrupole_coupling_size_MHz": 3.04, "highest_NQR_line_MHz": 0.903}, "Al2": {"Vzz_1e21_V_per_m2": -0.83, "asymmetry": 0.07, "Vzz_axis": "along c", "isotope": "27Al", "quadrupole_coupling_size_MHz": 2.96, "highest_NQR_line_MHz": 0.886}}}, "structure": {"cell": {"a": 3.93, "b": 11.793, "c": 6.568}, "sites": [["Fe", "2a", 0, 0, 0], ["Fe", "4i", 0, 0.3349, 0], ["Fe", "4j", 0, 0.3315, 0.5], ["Rh", "2d", 0, 0, 0.5], ["Al", "4l", 0, 0.5, 0.2516], ["Al", "8n", 0, 0.1683, 0.249]], "relaxed_in": "r²SCAN", "starting_structure": "a calculated one from the Alexandria database"}, "ground_state": {"method": "r²SCAN", "program": "dft", "energy_above_hull_meV_per_atom": 35, "magnetic_order": "antiferromagnetic"}, "notes_on_the_results": {"notes": ["By Löwdin's projections, Al1's p orbital along the axis of Vzz holds 0.87 electrons, and the two across it 0.77 each on average; Al2's p orbital along the axis of Vzz holds 0.89 electrons, and the two across it 0.78 each on average. These counts move charge from anions to cations, so they compare only between sites with like neighbours, and to about 0.03 electron. In our tests an imbalance of under 0.2 electron followed the gradient poorly.", "At Fe1, Fe2, Fe3 and Rh, a coarser mesh of k-points may change the gradient by up to a quarter, or by 0.04 × 10²¹ V/m² where it is small.", "Where the asymmetry is near 1, Vzz's sign and axis say little."]}, "run_times": {"this_property": ["r²SCAN single point with electric field gradients, 2 runs (24 atoms, spin-polarised): 46 s (270 k-points) and 81 s (616 k-points) on 16 vCPUs (AMD EPYC).", "r²SCAN single point (24 atoms, 270 k-points, spin-polarised): 68 s on 16 vCPUs (AMD EPYC).", "Together these used 52 vCPU-minutes."]}}